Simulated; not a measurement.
{"formula": "Ba3RhAu", "space_group": "P2_1/m", "property": "orbital make-up of the electronic states", "method": {"name": "r²SCAN, with Löwdin's projections of the states", "program": "our DFT code", "known_error": "In our tests on 61 crystals, our DFT code and VASP agreed within 0.05 eV on a centre and 1 point on a share nine times in ten, but another choice of orbitals often changes a share by 10 to 60% of itself, and typically moves a centre by 0.1 eV, or by 0.3 for an early metal's d and 0.7 for a metal's p."}, "notes": ["Our DFT code projects the states on free atoms' orbitals, made orthogonal by Löwdin's method, and our own script averages over energy, so counts and shares are approximate.", "A shell's centre is the mean energy of the middle 80% of its filled states, over all its element's atoms, and its marks are the means around their 10% and 90% points. Its count includes its share of the bonds, so a formally empty shell has one too.", "Energies are from the Fermi level, and states are counted down to −12 eV, or −17 for Ba 5p. A shell may have gaps between its marks, so its centre is a mean and needn't be a level. Weight in a distant band can pull a mark far out, and the centre too.", "Densities of states are of both spins, and are converged to about 5%, except beside narrow peaks and in dips. Those at the Fermi level are averaged over about 0.1 eV, so beside a steep edge they take in its tail.", "The rest of the states lies in shells that aren't named, such as most elements' outer s, or in no orbital, as between the atoms. Most metals' empty p shells aren't projected on, so their neighbours' counts and shares take in part of that weight.", "The empty d shell of Ba is projected on for the shares, and not for the counts.", "The d shell of Ba is wide enough to take in part of the neighbours' states, so its weight at the Fermi level can be too high.", "These states are calculated without spin–orbit coupling, which would split Au 5d and Ba 5p."], "values": {"filled_shells": {"Ba 5p": {"electrons_per_atom": 6.0, "centre_eV": -14.28, "lower_mark_eV": -14.7, "upper_mark_eV": -14.0}, "Rh 4d": {"electrons_per_atom": 8.7, "centre_eV": -2.0, "lower_mark_eV": -3.4, "upper_mark_eV": -0.6}, "Au 5d": {"electrons_per_atom": 9.9, "centre_eV": -4.59, "lower_mark_eV": -4.7, "upper_mark_eV": -4.5}}, "states_at_the_fermi_level_per_eV_per_atom": 0.82, "mean_states_per_eV_per_atom_in_ranges_from_the_fermi_level": {"−1.5 to 0 eV": 0.73, "−0.3 to 0 eV": 0.93, "0 to 0.3 eV": 0.89, "0 to 1.5 eV": 1.13}, "shares_at_the_fermi_level_percent": {"Ba 5d": 59, "Rh 4d": 20, "Au 5d": 1, "the rest": 20}, "states_at_the_fermi_level_per_eV_per_atom_of_its_element": {"Ba 5d": 0.81, "Rh 4d": 0.8, "Au 5d": 0.041}}, "structure": {"cell": {"a": 8.802, "b": 4.6, "c": 9.48, "beta": 106.74}, "sites": [["Ba", "2e", 0.0999, 0.25, 0.2543], ["Ba", "2e", 0.3001, 0.25, 0.929], ["Ba", "2e", 0.6603, 0.25, 0.4127], ["Rh", "2e", 0.0452, 0.25, 0.5504], ["Au", "2e", 0.6169, 0.25, 0.7893]], "relaxed_in": "r²SCAN", "starting_structure": "a calculated one from the Alexandria database"}, "ground_state": {"method": "r²SCAN", "program": "our DFT code", "energy_above_hull_meV_per_atom": 46, "magnetic_order": "none"}, "notes_on_the_results": {"notes": ["Within 1.5 eV of the Fermi level the density of states, per eV and atom and averaged over about 0.1 eV, is highest (1.38) at +1.15 eV. Within 1.5 eV of the Fermi level it is lowest (0.35) at −1.30 eV."]}, "run_times": {"this_property": ["Our DFT code, r²SCAN single point with density of states, 2 runs (10 atoms, 160 k-points, 896-point k-mesh for the density of states): 62 to 67 s each on 16 vCPUs (AMD EPYC).", "Of these, the runs added for the analysis of the shells (methods run: r²SCAN) used 17 vCPU-minutes.", "Of these, the runs added for the analysis of the Fermi level (methods run: r²SCAN) used 18 vCPU-minutes.", "A calculation may also rest on runs that weren't added for it."]}}